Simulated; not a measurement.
{"formula": "Mn3Sn", "space_group": "P6_3/mmc", "property": "barrier to an atom's migration", "of": {"atom": "Mn", "mechanism": "vacancy", "path": "the easiest"}, "method": {"name": "r²SCAN in a supercell, on paths from nudged elastic bands in the learned potential PET-OMat", "program": "The DFT code, with UPET 0.3.1 and ASE 3.30 for the paths", "known_error": "For vacancies in eight pure metals in our tests, plain r²SCAN missed measured barriers by 0.12 eV on average."}, "notes": ["The barrier is the least energy, above the lowest form of one isolated vacancy, at which the hops that were found join into an endless path. The energy to make the vacancy, its binding to other defects, and zero-point motion are left out.", "The supercell has 64 atoms and repeats every 9.2 Å, with the crystal's lattice held. The vacancy is neutral, since the crystal is a metal.", "Only hops between Mn's own sites were tried, though in an alloy a path through another element's may be lower.", "Fixed settings of the search for hops, unless a run says otherwise: BFGS relaxes the defect's forms to 0.015 eV/Å or for 150 steps, whichever comes first. A band starts with 5 to 9 images between its ends, and has springs of 1 eV/Å² and the improved tangent. FIRE moves it to 0.3 eV/Å or for 25 steps, and then, with its top image climbing and looser limits for the others, to 0.04 eV/Å or for 80 steps. A band that passes a resting place is split there. A top image that hasn't settled is then moved on its own, by BFGS. A hop is given up if its ends relax to other places, if over 0.12 eV/Å is left on its top image, or if an atom jumps over 2.2 Å between images. In a larger cell BFGS relaxes each form and saddle to 0.01 eV/Å or for 110 steps, with a saddle kept from moving along its band. Any band still running 120 minutes into the search is stopped, and so is any relaxation at 180 minutes.", "Fixed settings of DFT's correction of a hop: it takes up to 10 quasi-Newton steps, which start from the potential's force constants and move no atom over 0.2 Å. They end once the next is predicted to change the energy by under 0.02 eV, or 0.06 after the last that is allowed, and that change is added. A saddle whose first forces reach 0.15 eV/Å (rms) is also tested by a step off it.", "The values leave out spin–orbit coupling.", "The remaining notes are on the crystal's structure and ground state.", "A real form can lie above another if it is made at high pressure or temperature. DFT can also misrank two forms, as r²SCAN puts rutile above anatase, and hcp Co above bcc.", "r²SCAN can give a metal moments that are too large, or that the real one lacks, and can choose the wrong order.", "r²SCAN's large moments on Mn made several metals' volumes over 5% too large in our tests."], "caution": "Some of these results are doubtful; see the notes after them.", "values": {"barrier_eV": 0.72, "path_crosses_the_crystal": "along c", "hops_calculated_in_DFT": [{"between": "the plain vacancy and the plain vacancy", "length_Å": 2.82, "saddle_above_the_lowest_form_eV": 0.72}], "energy_above_the_lowest_form_eV": {"the split vacancy": 0.0, "the plain vacancy": 0.11}, "neighbours_of_the_moving_atom": {"at_the_limiting_saddle": "4 Mn at 2.60 to 2.89 Å and 2 Sn at 2.69 Å", "nearest_other_atom_there": "Mn at 3.34 Å", "nearest_Mn_there_had_they_not_moved": "2.33 to 3.04 Å", "nearest_Mn_when_it_is_on_its_lattice_site": "8 at 2.79 to 2.95 Å"}, "by_the_learned_potential_alone": {"barrier_without_size_correction_eV": 0.68, "energies_along_the_limiting_hop_without_size_correction_eV": [0.0, 0.23, 0.53, 0.68, 0.5, 0.2, 0.0], "limiting_hop_bows_by_Å": 0.2}}, "structure": {"cell": {"a": 5.743, "c": 4.621}, "sites": [["Mn", "6h", 0.8381, 0.6762, 0.25], ["Sn", "2c", "1/3", "2/3", 0.25]], "relaxed_in": "r²SCAN", "starting_structure": "a measured one from the Crystallography Open Database"}, "ground_state": {"method": "r²SCAN", "program": "dft", "energy_above_hull_meV_per_atom": 17, "magnetic_order": "antiferromagnetic"}, "notes_on_the_results": {"notes": ["The potential's own values come from structures that the learned potential PET-OMat relaxed and DFT didn't. The potential was trained on PBE.", "As the potential relaxes it in this supercell, without DFT, the vacancy is lowest on a single site. It is 0.29 eV higher when split, with one Mn between two empty sites that lie 2.79 Å apart (that Mn has 7 Mn at 2.50 to 2.92 Å and 1 Sn at 2.82 Å).", "The barrier isn't corrected for the strain between the defect and its periodic copies, which is often worth 0.1 eV. The potential's correction, from a cell of 192 atoms (14.7 Å), wasn't applied, since the potential is too far from r²SCAN here.", "The supercell's net moment is 4.3 μB with the vacancy at rest, and 2.9 at the saddle, where the moving Mn has 3.9. Each was started from one pattern of spins, and other states of the spins or orbitals, which weren't searched, could shift the barrier. Hops that differ only in the spins of their two sites count as one, so another of them may be lower.", "On the potential's vacancy and saddle, r²SCAN found forces of 0.19 eV/Å (rms). Relaxing them in r²SCAN moved atoms by up to 0.33 Å. That took 2 steps for the vacancy and 1 step for the saddle.", "Joining hops into one network in all three directions takes 1.05 eV, by a calculation that rests partly on structures which only the potential relaxed.", "For such a defect a potential can be much farther from DFT than for a simple ion in a salt. To the potential this lattice is stretched, with a mean tension of 4.8 GPa, which can shift its own values. PET-OMat takes no spins as input, and learned mostly from parallel ones.", "In the supercell the potential has 0.68 eV for the saddle that limits its own easiest path, and on the same structures, with no atom moved, a second potential, MACE-MPA-0, has 0.66 eV.", "The search follows a limited number of forms and hops, and can miss a lower path. Of 15 candidate hops, 12 were followed to a saddle, and 9 of those proved to be several hops in a row.", "The remaining notes are on the crystal's structure and ground state.", "The crystal lies 17 meV per atom above another structure of this formula, one built by analogy with a form of Ni₃Sn, in space group Pm-3m.", "A non-collinear magnetic order, of which none was calculated, is likely to be lower.", "In its magnetic order, a distortion strains the crystal by up to 0.4% and shifts atoms by up to 0.04 Å, which is averaged out in the structure that is given."]}, "run_times": {"this_property": ["The learned potential PET-OMat, relaxations and nudged elastic bands for a vacancy's hops (63 atoms, at least 12 paths, minima and saddles relaxed again with 191 atoms): 4.9 min on 16 vCPUs (AMD EPYC).", "The learned potential PET-OMat, finite-difference Hessian to precondition DFT's steps, 3 runs (63 atoms): 28 to 29 s each on 4 vCPUs (Intel Xeon), summing to 85 s.", "r²SCAN single point, 2 runs (63 atoms, 80 k-points, spin-polarised): 32 to 39 min each on 16 vCPUs (AMD EPYC).", "r²SCAN single point, 6 runs (63 atoms, 80 k-points, spin-polarised): 15 to 24 min each on 32 vCPUs (AMD EPYC), summing to 1.9 h.", "Together these used 82 vCPU-hours."]}}